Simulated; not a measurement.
{"formula": "CuNbO3F", "space_group": "P-1", "property": "Bader charges", "method": {"name": "r²SCAN, with Bader's analysis of the density", "program": "our DFT code", "known_error": "In our tests on over 100 crystals, our DFT code's and VASP's mean charges of an element differed by 0.01 e in the median, and by about 0.3 e at most, in perchlorates, where our DFT code's match a calculation with all the electrons."}, "notes": ["Sites are numbered by element in the order of the structure's list, and are given only where an element's atoms differ by 0.05 e or more.", "A Bader charge is not an oxidation state: in a salt it's usually smaller, and in an alloy it also counts how the atoms share the space.", "Our own script averages the atoms' charges, and gives any maximum of the density on a bond between two like atoms of a non-metal or metalloid to those atoms.", "The remaining notes are on the crystal's structure and ground state.", "r²SCAN can choose the wrong magnetic order, or give one to a crystal that really has none."], "caution": "The crystal's structure or ground state is in some doubt; see the notes after the results.", "values": {"mean_charges_e": {"Cu": 1.31, "Nb": 2.86, "O": -1.14, "F": -0.75}, "charges_of_unlike_sites_e": {"O1": -1.13, "O2": -1.04, "O3": -1.24}, "mean_basin_volumes_Å3": {"Cu": 10.4, "Nb": 9.5, "O": 14.0, "F": 13.2}}, "structure": {"cell": {"a": 3.779, "b": 6.622, "c": 6.593, "alpha": 66.78, "beta": 86.76, "gamma": 81.32}, "sites": [["Cu", "2i", 0.2133, 0.3551, 0.1914], ["Nb", "2i", 0.235, 0.164, 0.7798], ["O", "2i", 0.1759, 0.3954, 0.8879], ["O", "2i", 0.2212, 0.3078, 0.4893], ["O", "2i", 0.2517, 0.9179, 0.1457], ["F", "2i", 0.3332, 0.85, 0.7587]], "relaxed_in": "r²SCAN", "starting_structure": "a measured one from the Crystallography Open Database"}, "ground_state": {"method": "r²SCAN", "program": "our DFT code", "energy_above_hull_meV_per_atom": 27, "magnetic_order": "antiferromagnetic"}, "notes_on_the_results": {"notes": ["The remaining notes are on the crystal's structure and ground state.", "Without a U, the gap in r²SCAN of a compound with moments on an open d shell can be several times too narrow."]}, "run_times": {"this_property": ["Our DFT code, r²SCAN single point with Bader charges (24 atoms, 168 k-points, spin-polarised): 53 s on 16 vCPUs (AMD EPYC)."]}}